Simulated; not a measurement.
{"formula": "Ti3CoPd2", "space_group": "P4/mmm", "property": "magnetocrystalline anisotropy and orbital moments", "method": {"name": "r²SCAN with spin–orbit coupling, in the projected form, by second variation, summed by tetrahedra", "program": "dft", "known_error": "On 20 ferromagnetic metals in our tests, given their measured structures and orders, it had the measured easy direction for 16 and the anisotropy constant within a factor of two for 10, but another order can reverse its sign. r²SCAN has no unique form for spins that can tilt. On 60 random magnets with small cells, in the DFT code but with smearing, older PAW data and coarser k-meshes, the spin–orbit part in its multicollinear form, which we trust less, differed from the projected form's by a median of 21%, and had the other sign for 6. In the projected form, second variation came within 10% of self-consistent runs for 56 of the 58 of those that had both."}, "notes": ["The anisotropy is for 0 K, and includes the dipolar energy. We haven't tested the orbital moments against measurements.", "An element's sites are numbered as they come in the structure.", "The remaining notes are on the crystal's structure and ground state.", "r²SCAN puts the magnetic metals Cr, Fe and Co too low in energy beside many of their compounds, so one that has been made can seem unstable, most of all where that element is among its competing phases.", "r²SCAN can give a metal moments that are too large, or that the real one lacks, and can choose the wrong order."], "caution": "The crystal's structure or ground state is in some doubt; see the notes after the results.", "structure": {"cell": {"a": 2.949, "c": 10.263}, "sites": [["Ti", "1a", 0, 0, 0], ["Ti", "2g", 0, 0, 0.3533], ["Co", "1d", 0.5, 0.5, 0.5], ["Pd", "2h", 0.5, 0.5, 0.1857]], "relaxed_in": "r²SCAN", "starting_structure": "a calculated one from the Alexandria database"}, "values": {"anisotropy_constant_MJ_per_m3": -0.17, "anisotropy_energy_meV_per_magnetic_atom": -0.046, "easy_plane_at_right_angles_to": "c", "direction_is_clear_of_the_k_point_error": true, "field_that_turns_it_out_of_the_plane_T": 1.6, "spin_magnetisation_T": 0.26, "orbital_moments_μB": {"spins along c": {"Ti1": -0.013, "Ti2": -0.005, "Co": 0.045, "Pd": 0.001}, "spins along a": {"Ti1": 0.0, "Ti2": -0.004, "Co": 0.045, "Pd": -0.002}}}, "ground_state": {"method": "r²SCAN", "program": "dft", "energy_above_hull_meV_per_atom": 29, "magnetic_order": "ferromagnetic", "kind_of_order_is_decided_in_this_method": false}, "notes_on_the_results": {"notes": ["Spin–orbit coupling is added to the collinear state by second variation. In r²SCAN the spin moments within atomic spheres are Ti1 0.79, Ti2 −0.15, Co 1.47 μB. The magnetic atoms are taken to be those of Ti1 and Co.", "The spins lie in the plane at right angles to c. Along c they cost 0.046 meV per magnetic atom more, so K = −0.166 MJ/m³, to within about 0.056 from the k-points and how they are summed.", "In meV per magnetic atom, the energy along a less that along c is made of −0.0214 from spin–orbit coupling in second variation with smearing, −0.0153 from removing the smearing and −0.0095 from the dipolar fields between the atoms (without a sample's shape). Half the change in each element's spin–orbit energy is Ti +0.0001, Co −0.0098, Pd −0.0092. That splits what two elements cause together equally between them, and would add up to the first part if second order were exact. The shares leave out what removing the smearing adds, so they are at best a rough guide to which element causes the anisotropy.", "Orbital moments are means over a site's atoms, projected on orthogonalised (Löwdin) atomic orbitals, in second variation, and positive where parallel to the atom's spin.", "As a magnet it has no easy axis, and so no magnetic hardness.", "The dipolar part is summed over the spin density of the run without spin–orbit coupling. It leaves out each atom's field on itself, taking an atom to be all the points that lie nearest to it. With touching spheres as the atoms, it would be −0.0100 meV per magnetic atom, in place of −0.0095.", "In its projected form, r²SCAN sees the spin density only along the direction that is being tested, so a tilt of the spins away from that direction has no exchange field.", "The finest k-mesh has 3,888 points. The directions' energies are summed on it by tetrahedra, which have no smearing but converge more slowly with the k-mesh. The density, the spin and orbital moments and the elements' shares have a Gaussian smearing of 0.1 eV. The PAW data and the cutoff, of 561 eV, are the defaults of the DFT code.", "The remaining notes are on the crystal's structure and ground state.", "The magnetic order is undecided, since the lowest states are too close to rank with confidence."]}, "run_times": {"this_property": ["r²SCAN single point (6 atoms, 486 k-points, spin-polarised): 18 s on 4 vCPUs (Intel Xeon).", "NumPy and SciPy, dipolar sum over the spin density: 4 s on 4 vCPUs (Intel Xeon).", "r²SCAN single point with force-theorem magnetic anisotropy, continued from the converged state (6 atoms, 486 k-points, 3,888-point k-mesh for the non-self-consistent bands, spin-polarised): 2.4 min on 4 vCPUs (Intel Xeon).", "Together these used 11 vCPU-minutes."]}}